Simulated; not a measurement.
{"material": "amorphous SiO₂/largely crystalline HfO₂ with an oxide layer of 50% Gd and 50% Nb", "family": "dipole layers between amorphous silica and largely crystalline hafnia", "design": {"dopant": "Nb", "codopant": "Gd", "share": 50}, "added_cations_1e14_per_cm2": {"Gd": 3.63, "Nb": 3.63}, "method": "Learned potentials made this structure. NEP89 quenched the two films, and PET-MAD relaxed them, and then, with every mass set to 25 u, melted the middle of the stack at 5000 K, held it at 3200 K for 4.5 ps, cooled it to 1400 K in 9 ps and then to 100 K, and relaxed it. r²SCAN in VASP at 420 eV (PAW, Γ point, dipole correction) then relaxed it for up to 12 steps, towards 0.12 eV/Å. Atoms tagged 0 stayed where the potentials put them, and those tagged 2 moved as one body. A threshold shift is the vacuum step of a blank, which is the same stack with a layer of HfO₂, less this stack's. The learned potential is poor for open 4f shells, so it melted Y in place of Gd, and only the DFT relaxation tells the two apart. There Gd is trivalent, with its 4f electrons held in the core, so their levels are left out of the gap. Our DFT code has no PAW file of Eu, Gd or Yb with 4f in the core, so VASP calculated these cells. The undoped ones are our DFT code's.", "check_against_measurements": "This method missed its check: for six elements, differences between mean shifts were 0.32 V off, where 0.25 was allowed and predicting no change gives 0.44. That supports a large change's direction, and not its size. The other quantities are unchecked. Measured with Gd alone, in other stacks: about −0.35 V from a cap of unknown dose, though +0.11 V without the gate's silicon overlayer (Caraveo-Frescas et al., Applied Physics Letters, 2012). No measured shift was compared for Nb.", "limits": "There is no silicon channel, gate metal or fixed charge, and the layer was put at the interface by hand. The potentials have no explicit long-range electrostatics. PET-MAD's energies favour large dipoles more than r²SCAN's do, so it probably exaggerates differences between layers. The slab's free faces can set its gap. The melt's height is fixed by an assumed volume for each oxide, which the added thickness mostly repeats.", "note": "This is one small glass. Its step scatters from glass to glass by 0.6 to 1.2 V, depending on the layer, so only the mean of many is a prediction. A state's shares are of its weight inside VASP's PAW spheres, and another division would give other shares.", "zero_of_the_shifts": "The blank only adds HfO₂ to HfO₂, which should shift nothing, yet its vacuum step lies 0.26 ± 0.05 V from that of the stack with no layer, for an unknown cause. So the zero of these shifts is unsure by about that much, and those from the blank were mostly more negative than the measured ones. This layer's mean shift is negative from the blank and positive from the stack with no layer, so the calculation doesn't show which way it moves a threshold.", "threshold_shift_of_all_cells_V": {"mean": -0.213, "standard_error": 0.074, "cells": 127, "mean_from_the_stack_with_no_layer": 0.05}, "r2SCAN": {"vacuum_step_hafnia_less_silica_eV": -2.051, "slab_gap_eV": 3.132, "highest_filled_state_shares": {"Si": 0.0, "O": 0.92, "Hf": 0.0, "Gd": 0.07, "Nb": 0.0}, "lowest_empty_state_shares": {"Si": 0.0, "O": 0.17, "Hf": 0.07, "Gd": 0.02, "Nb": 0.74}, "threshold_shift_V": 0.646, "largest_force_left_eV_per_angstrom": 0.105, "dopants": {"Gd": {"effective_coordination_number": 4.95, "oxygen_bond_angstrom": 2.255, "share_of_its_oxygens_on_Si": 0.16, "share_of_its_oxygens_on_Hf": 0.63}, "Nb": {"effective_coordination_number": 4.34, "oxygen_bond_angstrom": 1.928, "share_of_its_oxygens_on_Si": 0.26, "share_of_its_oxygens_on_Hf": 0.58}}, "Si_O_Si_bridges": 43, "oxygens_on_one_Si": 10, "O_O_bonds": 0}, "structure_from_the_learned_potentials": {"cell_angstrom": [10.5, 10.5, 29.0], "elements": "Si O Si O O Si Si O Si O O O O Si O Si O O O O Si O Si O O Si Si Si O O O O Si O O Si O O O Si O O O Si O Si O O O O O O O Si Si O O O O O O O Si Si Si O Si O O Si O O O Hf O O O Hf Hf O Hf O O O O O O O O O O Hf O O O Hf O O O Hf O O O O O Hf O O O Hf O Hf O Hf Hf O Hf O O O O O Hf Hf O Hf Hf O O O Hf O Hf Hf O O Hf O O O Hf O Hf Hf Gd Nb Nb Gd O Gd O O O O Nb Gd O O Nb O O O O O O O O O", "tags": "000011000110111111111010000111101010110101001101010011001110000000001100122111212212122122211111112122112221221221221211122211112212211221222111111111111111111111111111", "positions_angstrom": [[4.75, 7.036, 8.414], [2.42, 5.132, 5.668], [0.911, 1.338, 5.933], [9.968, 1.146, 5.164], [2.024, 1.44, 13.762], [7.357, 5.657, 9.113], [4.015, 5.354, 6.045], [6.361, 6.863, 8.624], [9.177, 10.267, 5.597], [8.823, 7.476, 12.426], [0.25, 0.345, 15.491], [8.077, 5.046, 7.766], [4.208, 8.017, 16.275], [1.654, 2.503, 12.618], [6.332, 4.625, 9.861], [9.801, 9.608, 10.38], [2.615, 4.683, 10.23], [8.19, 9.456, 10.677], [4.51, 0.205, 9.035], [2.193, 8.838, 9.021], [1.4, 4.636, 9.187], [4.184, 5.686, 7.654], [3.652, 9.391, 9.687], [8.884, 2.545, 7.878], [4.571, 6.675, 5.257], [6.017, 2.934, 6.02], [1.333, 4.062, 6.261], [1.374, 1.482, 15.295], [0.088, 9.597, 11.778], [5.264, 1.73, 15.393], [3.311, 9.723, 11.217], [9.097, 10.41, 7.237], [10.314, 2.722, 11.06], [2.568, 8.235, 5.276], [0.054, 2.96, 12.731], [8.727, 3.839, 6.905], [10.198, 8.343, 9.46], [6.791, 1.348, 9.712], [7.56, 3.459, 5.816], [8.484, 5.96, 11.956], [10.188, 4.301, 6.268], [6.194, 2.945, 11.776], [1.618, 2.688, 5.427], [0.97, 7.788, 8.629], [1.057, 6.19, 8.833], [7.21, 1.789, 11.235], [4.386, 8.223, 7.353], [8.728, 2.4, 11.071], [6.209, 0.022, 7.272], [9.9, 0.583, 9.612], [0.701, 8.116, 7.095], [10.209, 9.089, 5.076], [0.117, 3.887, 9.939], [2.94, 5.158, 11.767], [6.171, 10.5, 5.642], [0.667, 1.459, 7.532], [8.473, 5.976, 10.294], [4.555, 5.104, 11.859], [4.339, 7.84, 9.758], [5.818, 1.536, 5.181], [7.659, 10.104, 5.067], [1.819, 3.884, 7.783], [4.148, 8.184, 5.731], [5.887, 1.155, 8.382], [1.2, 8.951, 5.79], [4.926, 4.071, 5.628], [9.696, 1.158, 8.123], [5.078, 9.391, 5.141], [9.419, 5.113, 12.94], [5.979, 4.524, 11.451], [1.77, 10.483, 5.802], [5.759, 2.565, 7.591], [6.648, 7.815, 20.307], [4.236, 2.556, 23.509], [0.236, 9.559, 21.921], [6.317, 4.274, 20.223], [8.044, 0.804, 16.396], [5.329, 9.59, 19.736], [6.902, 7.805, 22.406], [0.655, 2.934, 15.389], [4.239, 6.054, 23.508], [3.093, 0.806, 23.931], [8.903, 2.816, 18.662], [5.535, 7.804, 23.879], [8.844, 4.653, 16.166], [0.238, 6.058, 21.92], [5.487, 9.558, 21.922], [6.53, 6.088, 18.131], [0.283, 4.305, 23.876], [8.012, 2.555, 22.117], [8.015, 6.056, 22.116], [9.537, 3.832, 14.495], [3.738, 5.387, 18.989], [1.601, 9.628, 18.314], [4.126, 0.774, 20.042], [5.405, 6.157, 19.783], [9.409, 9.647, 17.928], [1.422, 0.84, 20.268], [8.343, 4.306, 23.928], [0.163, 6.184, 19.797], [5.484, 2.557, 21.922], [3.094, 7.806, 23.93], [3.322, 4.095, 16.37], [2.517, 3.85, 12.691], [0.233, 2.554, 21.918], [9.488, 2.554, 23.505], [3.092, 4.306, 23.933], [4.145, 10.1, 17.814], [5.534, 4.305, 23.878], [9.491, 9.555, 23.509], [6.716, 0.943, 20.217], [9.487, 6.054, 23.506], [0.286, 0.807, 23.878], [7.806, 4.382, 17.766], [1.651, 4.306, 22.405], [2.764, 9.557, 22.118], [2.678, 0.853, 18.542], [5.487, 6.055, 21.921], [5.78, 9.775, 15.119], [1.498, 7.775, 20.227], [1.113, 4.279, 20.166], [8.345, 0.808, 23.933], [4.238, 9.556, 23.507], [6.901, 0.806, 22.407], [4.261, 7.918, 19.561], [0.172, 9.521, 19.75], [2.337, 4.28, 18.125], [6.429, 2.52, 18.021], [2.762, 2.557, 22.12], [2.765, 6.055, 22.119], [5.407, 2.446, 19.845], [5.534, 0.807, 23.88], [1.651, 0.805, 22.404], [7.129, 0.989, 14.664], [9.523, 7.898, 19.934], [8.013, 9.556, 22.125], [1.653, 7.806, 22.404], [3.914, 2.728, 18.424], [8.344, 7.803, 23.932], [0.285, 7.807, 23.877], [6.9, 4.306, 22.404], [9.006, 5.582, 18.877], [7.987, 0.824, 18.404], [0.024, 2.424, 19.812], [6.162, 7.595, 15.21], [9.555, 9.382, 15.964], [4.926, 3.124, 16.595], [7.978, 7.756, 18.436], [8.052, 2.638, 14.243], [2.014, 8.743, 12.497], [2.931, 9.462, 14.433], [8.49, 9.854, 14.211], [1.276, 6.0, 18.067], [2.328, 6.57, 12.189], [7.879, 9.102, 12.531], [2.724, 7.723, 18.104], [7.968, 8.056, 16.187], [2.648, 1.062, 16.301], [4.038, 9.909, 15.788], [1.297, 1.921, 11.111], [7.123, 0.65, 12.427], [9.426, 0.672, 19.898], [1.309, 2.463, 18.264], [6.373, 8.279, 13.07], [6.127, 4.401, 16.233], [6.775, 9.671, 18.394], [6.97, 5.47, 12.334], [0.271, 8.15, 15.879]]}, "structure_after_r2SCAN": {"cell_angstrom": [10.5, 10.5, 29.0], "elements": "Si O Si O O Si Si O Si O O O O Si O Si O O O O Si O Si O O Si Si Si O O O O Si O O Si O O O Si O O O Si O Si O O O O O O O Si Si O O O O O O O Si Si Si O Si O O Si O O O Hf O O O Hf Hf O Hf O O O O O O O O O O Hf O O O Hf O O O Hf O O O O O Hf O O O Hf O Hf O Hf Hf O Hf O O O O O Hf Hf O Hf Hf O O O Hf O Hf Hf O O Hf O O O Hf O Hf Hf Gd Nb Nb Gd O Gd O O O O Nb Gd O O Nb O O O O O O O O O", "tags": "000011000110111111111010000111101010110101001101010011001110000000001100122111212212122122211111112122112221221221221211122211112212211221222111111111111111111111111111", "positions_angstrom": [[4.75, 7.036, 8.414], [2.42, 5.132, 5.668], [0.911, 1.338, 5.933], [9.968, 1.146, 5.164], [1.961, 1.525, 13.626], [7.375, 5.683, 9.09], [4.015, 5.354, 6.045], [6.361, 6.863, 8.624], [9.177, 10.267, 5.597], [8.758, 7.572, 12.433], [0.174, 0.571, 15.381], [8.077, 5.046, 7.766], [4.196, 8.248, 16.12], [1.642, 2.586, 12.477], [6.384, 4.638, 9.857], [9.745, 9.624, 10.34], [2.623, 4.72, 10.197], [8.118, 9.434, 10.531], [4.524, 0.202, 9.052], [2.2, 8.829, 9.014], [1.404, 4.658, 9.161], [4.184, 5.686, 7.654], [3.648, 9.394, 9.688], [8.884, 2.545, 7.878], [4.571, 6.675, 5.257], [6.017, 2.934, 6.02], [1.333, 4.062, 6.261], [1.303, 1.681, 15.132], [-0.031, 9.66, 11.764], [5.152, 1.882, 15.131], [3.266, 9.739, 11.208], [9.097, 10.41, 7.237], [10.278, 2.79, 10.966], [2.568, 8.235, 5.276], [0.045, 3.058, 12.611], [8.727, 3.839, 6.905], [10.212, 8.355, 9.467], [6.809, 1.392, 9.669], [7.56, 3.459, 5.816], [8.497, 6.068, 11.899], [10.188, 4.301, 6.268], [6.141, 3.001, 11.754], [1.618, 2.688, 5.427], [0.97, 7.788, 8.629], [1.059, 6.202, 8.81], [7.178, 1.893, 11.16], [4.386, 8.223, 7.353], [8.691, 2.491, 11.002], [6.209, 0.022, 7.272], [9.868, 0.609, 9.616], [0.701, 8.116, 7.095], [10.209, 9.089, 5.076], [0.079, 3.955, 9.863], [2.962, 5.215, 11.718], [6.171, 10.5, 5.642], [0.667, 1.459, 7.532], [8.478, 6.075, 10.252], [4.579, 5.204, 11.811], [4.343, 7.843, 9.762], [5.818, 1.536, 5.181], [7.659, 10.104, 5.067], [1.819, 3.884, 7.783], [4.148, 8.184, 5.731], [5.887, 1.155, 8.382], [1.2, 8.951, 5.79], [4.926, 4.071, 5.628], [9.696, 1.158, 8.123], [5.078, 9.391, 5.141], [9.53, 5.257, 12.802], [5.995, 4.586, 11.433], [1.77, 10.483, 5.802], [5.759, 2.565, 7.591], [6.431, 8.122, 19.997], [4.011, 2.879, 23.174], [0.01, 9.882, 21.585], [6.139, 4.592, 19.907], [7.934, 1.058, 16.164], [5.137, 9.888, 19.418], [6.676, 8.129, 22.071], [0.603, 3.142, 15.213], [4.013, 6.378, 23.172], [2.867, 1.13, 23.595], [8.713, 3.112, 18.395], [5.309, 8.127, 23.543], [8.696, 4.852, 15.914], [0.012, 6.381, 21.585], [5.261, 9.881, 21.587], [6.333, 6.361, 17.804], [0.058, 4.629, 23.54], [7.786, 2.879, 21.782], [7.789, 6.379, 21.78], [9.488, 3.972, 14.318], [3.557, 5.681, 18.661], [1.444, 9.964, 18.029], [3.97, 1.103, 19.749], [5.196, 6.469, 19.453], [9.258, 9.886, 17.684], [1.244, 1.16, 19.966], [8.117, 4.629, 23.593], [0.003, 6.479, 19.476], [5.258, 2.88, 21.586], [2.869, 8.13, 23.594], [3.15, 4.384, 16.046], [2.558, 3.889, 12.618], [0.007, 2.878, 21.582], [9.262, 2.878, 23.17], [2.866, 4.63, 23.598], [4.006, 10.364, 17.596], [5.308, 4.628, 23.542], [9.265, 9.878, 23.173], [6.542, 1.27, 19.906], [9.262, 6.378, 23.17], [0.06, 1.13, 23.542], [7.636, 4.666, 17.495], [1.425, 4.629, 22.069], [2.539, 9.88, 21.783], [2.525, 1.164, 18.275], [5.261, 6.378, 21.586], [5.782, 9.927, 14.854], [1.322, 8.075, 19.906], [0.934, 4.586, 19.866], [8.119, 1.131, 23.597], [4.012, 9.879, 23.172], [6.675, 1.129, 22.072], [4.076, 8.214, 19.251], [0.006, 9.816, 19.438], [2.173, 4.568, 17.789], [6.262, 2.849, 17.698], [2.536, 2.88, 21.784], [2.54, 6.378, 21.783], [5.244, 2.761, 19.522], [5.309, 1.131, 23.544], [1.425, 1.128, 22.068], [7.047, 1.16, 14.432], [9.378, 8.183, 19.669], [7.787, 9.88, 21.789], [1.427, 8.129, 22.069], [3.754, 3.051, 18.126], [8.118, 8.126, 23.597], [0.06, 8.13, 23.541], [6.675, 4.629, 22.069], [8.837, 5.866, 18.584], [7.843, 1.101, 18.13], [-0.145, 2.736, 19.494], [6.033, 7.591, 15.054], [9.479, 9.554, 15.711], [4.769, 3.39, 16.259], [7.812, 8.041, 18.179], [8.023, 2.777, 13.988], [1.903, 8.773, 12.472], [2.844, 9.641, 14.344], [8.436, 10.057, 14.018], [1.094, 6.26, 17.745], [2.327, 6.604, 12.168], [7.73, 9.175, 12.395], [2.533, 8.03, 17.738], [7.895, 8.22, 15.93], [2.606, 1.367, 16.115], [4.057, 10.192, 15.573], [1.27, 1.996, 10.985], [7.031, 0.714, 12.284], [9.28, 0.976, 19.584], [1.157, 2.763, 17.979], [6.222, 8.288, 12.889], [5.946, 4.715, 15.849], [6.607, 9.989, 18.11], [7.024, 5.485, 12.32], [0.259, 8.338, 15.576]]}, "run_times": ["melt and quench of 2 cells with the learned potential PET-MAD, 64 runs (168 atoms): 2,176 to 6,065 s each on 4 vCPUs (AMD EPYC, Intel Xeon).", "r²SCAN relaxation in VASP, 128 runs (168 atoms): 936 to 8,833 s each on 16 vCPUs (AMD EPYC, Intel Xeon).", "HSE06 single point in VASP, 4 runs (168 atoms): 1,689 to 2,091 s each on 16 vCPUs (AMD EPYC)."]}